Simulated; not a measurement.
{"formula": "K2AgUCl8", "space_group": "P2/m", "property": "magnetic ordering temperature, exchange couplings and magnons", "method": {"name": "r²SCAN+U (U = 1 eV on uranium) fit to collinear orders' energies, with a classical Monte Carlo", "program": "The DFT code and UppASD 6.0.2", "known_error": "Our tests had too few crystals with such spins to give its error."}, "notes": ["These values belong to the calculated collinear order, which may well not be the real one, and another order would have others.", "The couplings are from the energies of collinear orders, with the relaxed crystal held. 14 runs were made, in cells of up to 24 atoms. The k-meshes have 30 to 36 points.", "The Curie–Weiss temperature is much rougher than an ordering temperature, and can have the wrong sign where couplings compete.", "With the same couplings, quantum spins S would have mean-field and Curie–Weiss temperatures (S + 1)/S times as large as these classical ones.", "With a U the couplings and magnons may still be too strong. Classical spins order too low, which can hide that in the temperature.", "The remaining notes are on the crystal's structure and ground state.", "The ground state's moments on uranium are the spins alone, without the orbital moments that spin–orbit coupling brings. The real moments on uranium, and their order, may be quite different, or they may vanish.", "In our tests on UO₂, CeO₂ and CeF₃, the gap in r²SCAN+U was about 1 to 3 eV too narrow (against the measured gaps in Chen and Kaltsoyannis, J. Phys. Chem. C 126, 11426, 2022; Lukens et al., Chemical Science, 2023; and Itoh et al., Journal of Luminescence, 2009).", "With spin–orbit coupling a gap in r²SCAN+U is usually too narrow, so it needn't be nearer the real one than the gap without.", "r²SCAN+U can choose the wrong magnetic order, or give one to a crystal that really has none."], "caution": "Some of these results are doubtful; see the notes after them.", "values": {"curie_temperature_K": null}, "structure": {"cell": {"a": 6.415, "b": 9.634, "c": 6.638, "beta": 96.1}, "sites": [["K", "2i", 0, 0.2303, 0], ["Ag", "1g", 0.5, 0, 0.5], ["U", "1h", 0.5, 0.5, 0.5], ["Cl", "2m", 0.2539, 0, 0.2099], ["Cl", "2n", 0.262, 0.5, 0.1649], ["Cl", "4o", 0.2781, 0.3112, 0.6331]], "relaxed_in": "r²SCAN+U (U = 1 eV on uranium)", "starting_structure": "a calculated one from the Alexandria database"}, "ground_state": {"method": "r²SCAN+U", "program": "dft", "energy_above_hull_meV_per_atom": 46, "magnetic_order": "ferromagnetic", "kind_of_order_is_decided_in_this_method": false}, "notes_on_the_results": {"notes": ["Because of the f moments of U, none of the figures below is given as a value.", "They are fitted to E = −Σ J e·e over pairs of unit vectors, so a positive J favours parallel spins. There are 4 couplings, out to 9.6 Å, which take in those of longer bonds. The fit misses the energies by 0.00 meV per spin, where those energies span 0.15 meV per spin. The spins are U 1.0 μB, by the orders' net moments. Spin–orbit coupling is left out, and the functional describes the f moments of U badly, so what follows may be far from the truth. One of the orders lies 0.15 meV per spin below the calculated order.", "The chief couplings in meV, each with the first atom's number of such neighbours: U–U −0.01 (2 at 6.42 Å), +0.01 (2 at 6.64 Å), −0.05 (2 at 8.73 Å), −0.01 (2 at 9.63 Å).", "All of one atom's couplings add up to: U −0.13 meV.", "Cooled in UppASD, the model ends in another collinear order, 0.15 meV per spin below this order. In that state the U–U pairs at 8.73 Å that are parallel in this order have a mean cosine of −1.00, and the U–U pairs at 9.63 Å that are parallel in this order have a mean cosine of −1.00.", "In a classical Monte Carlo (UppASD) the cooled state orders at 0.43 K, against 0.63 K in mean field. That state isn't the collinear order that was calculated. The order's stiffness depends on distant couplings, which stand in for all longer ones, so the Monte Carlo's figure is rough. The Curie–Weiss temperature is −0.51 K for these classical spins.", "The remaining notes are on the crystal's structure and ground state.", "The magnetic order is undecided, since the lowest states are too close to rank with confidence."]}, "run_times": {"this_property": ["r²SCAN+U single point, 14 runs (24 atoms, spin-polarised): from 28 s to 86 s (both of those: 30 k-points) on 16 vCPUs (Intel Xeon), summing to 12 min.", "UppASD, classical Heisenberg Monte Carlo temperature scan with the model's ground state (1 spin and 4 couplings per cell, supercells of some thousands of spins): 28 s on 16 vCPUs (AMD EPYC).", "Together these used 3.4 vCPU-hours."]}}